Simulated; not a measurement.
{"formula": "Ge2P2S6", "space_group": "Pc", "property": "point defect", "of": {"defect": "S vacancy", "site": ["S", "2a", 0.9667, 0.2328, 0.5529]}, "method": {"name": "r²SCAN+rVV10 supercell at one k-point, searched from several starting structures in PBEsol, corrected for its size, and set against HSE06's band edges", "program": "VASP 6.6.1, with our DFT code for the band edges and the permittivity, and pydefect 0.10.1 for the correction", "known_error": "Seven anion vacancies' levels were 0.6 eV from measured ones on average; formation energies were 0.5 eV off for Schottky and Frenkel pairs, nearly all in halides, and a like calculation of neutral oxygen vacancies was 0.8 eV off."}, "notes": ["Charges from +2 to −2 were calculated, in a supercell of 60 atoms whose images lie 9.8 Å apart. There, at one mean-value k-point, away from Γ, VASP relaxed twelve defect structures with PBEsol, and then, with r²SCAN+rVV10, the best at each charge that the defect held. A relaxation stops, often at its first step in the second functional, once it is predicted to gain under 4 meV more in the first or 8 meV in the second, and that gain is counted. One that runs out of steps may have up to 50 meV left. The size correction (after Kumagai and Oba) uses a static permittivity of 9 to 21 by axis. Of three sites it is on the one that is lowest at a charge of 0, by 0.03 and 0.16 eV in PBEsol. Its other charges were started only there, and on another site its levels may differ. Of the six sites that S has, only three were calculated.", "The remaining notes are on the crystal's structure and ground state.", "The gap in r²SCAN+rVV10 is typically 20 to 30% too narrow, by our tests."], "caution": "Some of these results are doubtful; see the notes after them.", "values": {"host_band_gap_eV": 2.89, "stable_charges": [2, 1, 0, -1, -2], "further_charges_may_be_stable": true, "transition_levels": [{"charges": "+2/+1", "above_valence_band_eV": 0.13, "below_conduction_band_eV": 2.76}, {"charges": "+1/0", "above_valence_band_eV": 0.29, "below_conduction_band_eV": 2.6}, {"charges": "0/-1", "above_valence_band_eV": 2.33, "below_conduction_band_eV": 0.56}, {"charges": "-1/-2", "above_valence_band_eV": 2.51, "below_conduction_band_eV": 0.38}], "formation_energy_with_fermi_level_at_valence_band_top_eV": {"+2": 0.52, "+1": 0.65, "0": 0.94, "-1": 3.27, "-2": 5.79}, "formation_energy_with_fermi_level_in_mid_gap_eV": 0.94, "growth_for_these_energies": {"favours_the_defect": "most", "chemical_potentials_from_elements_at_0_K_eV": {"S": -0.36}, "in_equilibrium_with": ["the phases into which the crystal would decompose, in its place", "elemental P", "solid PS (structure by analogy)"]}, "opposite_growth": {"chemical_potentials_from_elements_at_0_K_eV": {"S": -0.33}, "in_equilibrium_with": ["the phases into which the crystal would decompose, in its place", "solid PS (structure by analogy)", "solid P₄S₇ from the Materials Project"], "adds_to_formation_energy_eV": 0.04}, "unpaired_electrons": {"+2": 0, "+1": 1, "0": 0, "-1": 1, "-2": 0}, "capture_of_a_carrier": {"charge_before": -1, "captures": "hole", "zero_phonon_line_eV": 2.33, "relaxation_energy_eV": 0.45, "mean_phonon_energy_meV": 30, "huang_rhys_factor": 14.9, "classical_barrier_to_nonradiative_capture_eV": 1.99, "emission_peak_if_radiative_eV": 1.89, "emission_width_at_300_K_eV": 0.38}}, "structure": {"cell": {"a": 6.398, "b": 7.442, "c": 11.456, "beta": 123.29}, "sites": [["Ge", "2a", 0, 0.0947, 0], ["Ge", "2a", 0.4294, 0.3554, 0.4645], ["P", "2a", 0.8321, 0.1365, 0.2346], ["P", "2a", 0.8292, 0.3556, 0.3659], ["S", "2a", 0.0524, 0.4567, 0.8591], ["S", "2a", 0.2018, 0.0715, 0.3388], ["S", "2a", 0.4757, 0.4519, 0.276], ["S", "2a", 0.649, 0.0689, 0.7574], ["S", "2a", 0.6759, 0.2262, 0.0384], ["S", "2a", 0.9667, 0.2328, 0.5529]], "relaxed_in": "r²SCAN+rVV10", "starting_structure": "a guess, made by putting other elements into another crystal's structure, and relaxing or resizing it with learned potentials"}, "ground_state": {"method": "r²SCAN+rVV10", "program": "our DFT code", "energy_above_hull_meV_per_atom": 19, "magnetic_order": "none"}, "notes_on_the_results": {"notes": ["Aligned by the mean electrostatic potential, HSE06's valence-band top lies 0.27 eV below r²SCAN+rVV10's, and its conduction-band bottom 0.27 eV above r²SCAN+rVV10's, whose gap is 2.35 eV with the supercell's settings. Unless it is said below, a deep level stays put while those edges move, so its depth changes by that edge's shift.", "At a charge of 0, its nearest P (at first 2.03 Å away) moves about 0.15 Å inwards, and one Ge and one S have formed a bond of 2.64 Å. At a charge of −1, with one unpaired electron and 65% of the atoms' spin on one Ge, its nearest P (at first 2.03 Å away) moves about 0.15 Å inwards. At a charge of +1, with one unpaired electron and 47% of the atoms' spin on one S and one P, its nearest P (at first 2.03 Å away) moves about 0.05 Å outwards, and one Ge and one S have formed a bond of 2.63 Å. At a charge of +2, its nearest P (at first 2.03 Å away) moves about 0.65 Å outwards, and one Ge and one S have formed a bond of 2.61 Å. At a charge of −2, one P atom nearby moves 1.1 Å towards the site, and then has 2 S at 2.12 to 2.14 Å, while one other P atom moves 0.7 Å.", "These energies put the crystal 19 meV per atom above its competing phases of other formulas, which is within the functional's error, so it is taken as level with them, which narrows the chemical potentials' range or fixes them.", "At a charge of −1 the defect can capture a hole from the valence-band top, which frees 2.33 eV. The atoms then move, by 5.8 amu^½ Å in mass-weighted distance, and give 0.45 eV to phonons, so the emission peaks at 1.89 eV. Of that relaxation, 0.13 eV is the correction for the cell's size, mostly for the ions' polarisation beyond it. The motion and its forces are only those within the cell. By the forces that set off that motion, the phonons' mean energy is 30 meV, and so the Huang–Rhys factor is 15. That makes the band 0.27 eV wide at half its height in the cold, and 0.38 eV at 300 K. The two states' parabolas cross 2.0 eV up, which is the classical barrier to capture without light. Any error in HSE06's gap passes into these energies. Stiff modes rule the phonons' mean energy, so the Huang–Rhys factor is a lower bound. The hole is taken from its band's edge, though by this method it first traps itself in this crystal, by perhaps 0.23 eV, which would lower the zero-phonon line by as much. In our tests in GaN, this method's emission peaks were 0.15 to 0.9 eV too low.", "That near the valence-band top, and at so high a charge, (+2/+1) may not lie in the gap at all, given the error of the correction for the cell's size.", "A separate search, for the crystal's doping limits, found this defect lower, with a formation energy at the valence-band top of 5.12 eV at a charge of −2, 7.84 eV at −3 and 10.45 eV at −4, though perhaps on another site. So a stable charge or a level may be missing or wrong here.", "The level (+2/+1) lies inside r²SCAN's own valence band, and would leave the gap if it moved with that edge to HSE06's. By this method, the last hole at a charge of +2 and +1 is bound hardly more deeply, if at all, than one that traps itself in the perfect crystal, which gains perhaps 0.23 eV with its self-interaction avoided. So it may belong or pass to the host, and those charges may not be stable. The charges +1 and −1 are stable by 0.09 eV at most, which is within this method's error, so they may not all be stable. Only the nearest neighbours are listed, so longer bonds may be left out. HSE06 often makes so wide a gap too narrow, by a few tenths of an eV or, in the widest, by over 2 eV, so levels may lie further from one edge or both than is given, and one just inside the true gap may be missed. The edges' error also passes into the formation energies of charged states, and of those with a shallow or localised carrier."]}, "run_times": {"this_property": ["Our DFT code, r²SCAN single point (20 atoms, 24 k-points): 17 s on 4 vCPUs (AMD EPYC).", "Our DFT code, r²SCAN single point (20 atoms, 90 k-points): 13 s on 16 vCPUs (AMD EPYC).", "Our DFT code, r²SCAN single point with band energies, 2 runs (20 atoms, 24 k-points): 14 s (bands at 33 k-points) and 28 s (bands at 75 k-points) on 16 vCPUs (AMD EPYC).", "Our DFT code, r²SCAN single point with band energies (20 atoms, 24 k-points, bands at 9 k-points): 22 s on 4 vCPUs (AMD EPYC).", "Our DFT code, HSE06 single point with band energies (20 atoms, 24 k-points, bands at 3 k-points): 5.4 min on 16 vCPUs (AMD EPYC).", "Our DFT code, r²SCAN single point with band energies (20 atoms, 54 k-points, bands at 4 k-points): 7 s on 16 vCPUs (AMD EPYC).", "Our DFT code, r²SCAN DFPT Γ-point phonons, permittivity and Born charges with their ground state (20 atoms, 36 k-points, further k-points of its own for the field's response): 91 s on 16 vCPUs (AMD EPYC).", "pydefect, finite-size charge corrections, 13 runs: 2 to 3 s each on 4 vCPUs (AMD EPYC), summing to 29 s.", "Its runs, timed or not, include those on the perfect crystal, and any on an element, but not those behind its hull of competing phases."]}}